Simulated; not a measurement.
{"formula": "SiC", "crystal": "3C-SiC", "space_group": "F-43m", "property": "how much a point defect lowers the lattice thermal conductivity", "of": {"defect": "Na between the atoms", "charge": 1, "unpaired_electrons": 0, "masses_amu": {"Na": 23.0}, "1e20_per_cm3_as_percent_of_the_atoms": 0.1}, "series": ["Defects between the atoms in 3C-SiC, at a charge of +1, as scatterers of heat", "Na between the atoms in 3C-SiC, at each charge, as a scatterer of heat", "Na between the atoms in different crystals, at a charge of +1, as a scatterer of heat"], "method": {"programs": "VASP 6.6.1 for the forces, phono3py 4.13 for three-phonon scattering and the Boltzmann equation, FourPhonon 1.3 for four-phonon scattering, and our own scripts for the sum over the three lowest branches, isotope scattering (by Tamura's formula), relaxations, force constants and T-matrix", "steps": ["The defect's spin and starting structure were taken from a separate search of ours in VASP, among several structures. By that search's energies in r²SCAN, set against HSE06's band edges, this is its stable charge for Fermi levels from 0 to 2.19 eV above the valence-band top, in a gap of 2.23 eV.", "It was relaxed in r²SCAN in supercells of 64 and 216 sites, and from r²SCAN's structure in HSE06 and in PBEsol in 64, each at that method's own lattice constants, in a uniform background charge. Since one k-point can distort a defect in the small supercell, r²SCAN relaxed it there with 4 symmetric ones, and the force that one alone then leaves was taken out of the other two methods' relaxations. Its distances and stretching constants are given for the large supercell in r²SCAN, and for the small one in the other two.", "In each of those, force constants were calculated for the guest and its first neighbours, and for any far-moved or spin-bearing atoms and their neighbours, by moves of ±0.02 Å, with symmetry used for equivalent atoms. HSE06 and PBEsol take the change from the small supercell to the large one from r²SCAN. Further out, to about 8 Å, the change in the force constants comes from the defect's strain and the pure crystal's third-order constants.", "Each phonon's rate of scattering is the T-matrix's, which holds to all orders for one defect in an endless crystal (after Mingo and others, 2010). It's averaged over the defect's orientations, multiplied by the concentration, and added to the phonon's other rates. A rate that is given for a frequency is a weighted mean over the phonons within about 12% of it, each scaled to it as the fourth power (or within about 20% and as the square, for the pure crystal's). So near a sharp resonance it can be far from the rate at that very frequency. Mass and bonds interfere, so their separate parts don't add up to the whole. A resonance here is a frequency at which one scattering channel's phase shift rises through an odd multiple of π/2, where that channel scatters as strongly as it can. It may be sharp or very broad, and is counted only if the shift goes on by at least 0.1π before it falls back. The shifts are found with the crystal's spectrum smoothed over about 0.2% of its highest frequency, so a resonance that needs a sharper feature of that spectrum, such as a flat band's edge, isn't counted. In 200 tests on coarser grids of frequencies and wavevectors, 96% gave the same result within 3%. In the others the lowest resonance moved by up to 60%, or was found on only one grid.", "The pure crystal was relaxed in each method, at 0 K and with no thermal expansion. HSE06's was relaxed in r²SCAN with the hybrid's change in the forces and stress added, as found in a supercell of 64 atoms.", "Its harmonic force constants come from moving each atom by ±0.02 Å, in r²SCAN in a supercell of 216 atoms. HSE06's and PBEsol's are those, plus the method's own difference from r²SCAN in 64 atoms. Each supercell has one k-point, away from Γ, and a cutoff of 420 eV. The dipoles' long-range part has VASP's Born charges in PBEsol, and the electronic permittivity in r²SCAN from our DFT code. It's multiplied by 1.02 in HSE06 and 0.92 in PBEsol, as fitted to their distant force constants.", "Its third- and fourth-order constants were fitted to the forces in small, randomly shaken supercells, in r²SCAN and in PBEsol. HSE06 has no fit of its own. It takes r²SCAN's, with the third order multiplied by 1.02, the ratio of the two methods' cubic forces in one shaken supercell.", "The conductivity is the lattice's alone, with three-phonon, four-phonon and natural isotope scattering, and is a mean over directions unless one is named. Relaxation times were summed over a mesh of 29,791 wavevectors, except in the three lowest branches, which our own script summed over 6,000 distinct ones that crowd towards Γ. There the three- and four-phonon rates are interpolated, with the three-phonon ones near Γ calculated on meshes two and four times as fine. For longer waves than were calculated, both are taken to fall as the square of the frequency. What the full solution of the Boltzmann equation adds to the relaxation times' result was taken from a mesh of 9,261 wavevectors, and the tunnelling between branches was added."], "known_error": "This method missed our pass mark against measurements at 300 K. For 11 impurities that give few free carriers, r²SCAN's added thermal resistivity is typically off by a factor of 1.6, either way, where the mark was 1.5. The worst three are off by 2.5 to 3, and the conductivity itself typically by 22%. Of 21 pairs of their samples that differ clearly, 15 are in the right order. A twelfth impurity gave no result. No interstitial is in that check. It's much worse for dopants that give free carriers. For five in Si, 3C-SiC and GaN, the measured added resistivity is typically four times r²SCAN's, and can be far more, probably because the carriers' own scattering is left out. So these values aren't those of a crystal with that many free carriers. The change in the force constants is cut off beyond the nearest atoms, in every method alike. Against r²SCAN's own forces for a frozen sound wave, on ten dopants, that put the bonds' part of the scattering off by about 10% in the middle of the acoustic band, and by a typical factor of 1.5 (2.7 at worst) at the lowest frequencies tested, either way. Against published calculations of 12 defects, r²SCAN's added resistivity is within 40% for nine. For three shallow dopants it's about two to four times smaller than theirs, which we haven't explained."}, "results": {"r²SCAN": {"mean_conductivity_at_300_K_without_free_carriers_W_per_m_K": {"pure": 477, "1e17 per cm³": 476, "1e18 per cm³": 469, "1e19 per cm³": 413, "1e20 per cm³": 252, "1e21 per cm³": 108}, "defects_per_cm3_that_lower_it_by": {"a tenth": 6.9e+18, "half": 1.2e+20}, "with_1e20_defects_per_cm3": {"fall_at_300_K_percent": 47, "added_thermal_resistivity_at_300_K_m_K_per_kW": 1.9, "conductivity_at_300_K_with_part_of_the_scattering_W_per_m_K": {"the change of the bonds alone, as if the guest had no mass": 287}, "other_conductivities_W_per_m_K": {"at 200 K": {"pure": 921, "with_defects": 405}, "at 400 K": {"pure": 317, "with_defects": 187}, "at 600 K": {"pure": 190, "with_defects": 128}, "with boundaries that limit free paths to 20 nm, at 300 K": {"pure": 37.9, "with_defects": 27.5}, "with boundaries that limit free paths to 100 nm, at 300 K": {"pure": 115, "with_defects": 61.1}, "with boundaries that limit free paths to 1000 nm, at 300 K": {"pure": 282, "with_defects": 124}}, "below_which_half_of_the_heat_is_carried_by_relaxation_times_at_300_K": {"frequency_THz": {"pure": 5.7}, "free_path_nm": {"pure": 470}}, "mean_scattering_rates_of_phonons_at_300_K_per_ns": {"2 THz": {"by_the_defects": 0.15, "by_their_bonds_alone": 0.1, "in_the_pure_crystal": 1.9}, "3 THz": {"by_the_defects": 0.91, "by_their_bonds_alone": 0.58, "in_the_pure_crystal": 9.2}, "4 THz": {"by_the_defects": 3.5, "by_their_bonds_alone": 2.1, "in_the_pure_crystal": 8.1}, "6 THz": {"by_the_defects": 30, "by_their_bonds_alone": 13, "in_the_pure_crystal": 25}, "8 THz": {"by_the_defects": 120, "by_their_bonds_alone": 59, "in_the_pure_crystal": 28}, "12 THz": {"by_the_defects": 210, "by_their_bonds_alone": 180, "in_the_pure_crystal": 100}}}, "lowest_resonance": "none up to 13 THz, below which over 90% of the pure crystal's heat is carried", "the_guest's_neighbours": [{"to": "4 C", "distance_Å": 1.99, "stretching_constant_eV_per_Å2": 12.1}, {"to": "6 Si", "distance_Å": 2.32, "stretching_constant_eV_per_Å2": 7.6}], "principal_stiffnesses_against_moving_that_atom_alone_eV_per_Å2": {"Na": [26.9, 26.9, 26.9]}}, "HSE06": {"mean_conductivity_at_300_K_without_free_carriers_W_per_m_K": {"pure": 517, "1e17 per cm³": 516, "1e18 per cm³": 508, "1e19 per cm³": 445, "1e20 per cm³": 265, "1e21 per cm³": 112}, "defects_per_cm3_that_lower_it_by": {"a tenth": 6.5e+18, "half": 1.1e+20}, "with_1e20_defects_per_cm3": {"fall_at_300_K_percent": 49, "added_thermal_resistivity_at_300_K_m_K_per_kW": 1.8, "conductivity_at_300_K_with_part_of_the_scattering_W_per_m_K": {"the change of the bonds alone, as if the guest had no mass": 304}, "other_conductivities_W_per_m_K": {"at 200 K": {"pure": 986, "with_defects": 421}, "at 400 K": {"pure": 344, "with_defects": 198}, "at 600 K": {"pure": 207, "with_defects": 136}, "with boundaries that limit free paths to 20 nm, at 300 K": {"pure": 39.1, "with_defects": 28.4}, "with boundaries that limit free paths to 100 nm, at 300 K": {"pure": 121, "with_defects": 63.7}, "with boundaries that limit free paths to 1000 nm, at 300 K": {"pure": 305, "with_defects": 131}}, "below_which_half_of_the_heat_is_carried_by_relaxation_times_at_300_K": {"frequency_THz": {"pure": 5.8}, "free_path_nm": {"pure": 510}}, "mean_scattering_rates_of_phonons_at_300_K_per_ns": {"2 THz": {"by_the_defects": 0.15, "by_their_bonds_alone": 0.097, "in_the_pure_crystal": 1.9}, "3 THz": {"by_the_defects": 0.9, "by_their_bonds_alone": 0.56, "in_the_pure_crystal": 8.5}, "4 THz": {"by_the_defects": 3.5, "by_their_bonds_alone": 2.1, "in_the_pure_crystal": 7.4}, "6 THz": {"by_the_defects": 30, "by_their_bonds_alone": 13, "in_the_pure_crystal": 22}, "8 THz": {"by_the_defects": 110, "by_their_bonds_alone": 59, "in_the_pure_crystal": 28}, "12 THz": {"by_the_defects": 210, "by_their_bonds_alone": 180, "in_the_pure_crystal": 91}}}, "lowest_resonance": "none up to 13 THz, below which over 90% of the pure crystal's heat is carried", "the_guest's_neighbours": [{"to": "4 C", "distance_Å": 1.98, "stretching_constant_eV_per_Å2": 12.6}, {"to": "6 Si", "distance_Å": 2.31, "stretching_constant_eV_per_Å2": 7.9}], "principal_stiffnesses_against_moving_that_atom_alone_eV_per_Å2": {"Na": [27.3, 27.3, 27.3]}}, "PBEsol": {"mean_conductivity_at_300_K_without_free_carriers_W_per_m_K": {"pure": 463, "1e17 per cm³": 462, "1e18 per cm³": 455, "1e19 per cm³": 399, "1e20 per cm³": 237, "1e21 per cm³": 99.8}, "defects_per_cm3_that_lower_it_by": {"a tenth": 6.7e+18, "half": 1.1e+20}, "with_1e20_defects_per_cm3": {"fall_at_300_K_percent": 49, "added_thermal_resistivity_at_300_K_m_K_per_kW": 2.1, "conductivity_at_300_K_with_part_of_the_scattering_W_per_m_K": {"the change of the bonds alone, as if the guest had no mass": 272}, "other_conductivities_W_per_m_K": {"at 200 K": {"pure": 892, "with_defects": 379}, "at 400 K": {"pure": 306, "with_defects": 176}, "at 600 K": {"pure": 182, "with_defects": 121}, "with boundaries that limit free paths to 20 nm, at 300 K": {"pure": 37.5, "with_defects": 27.1}, "with boundaries that limit free paths to 100 nm, at 300 K": {"pure": 113, "with_defects": 59.8}, "with boundaries that limit free paths to 1000 nm, at 300 K": {"pure": 279, "with_defects": 121}}, "below_which_half_of_the_heat_is_carried_by_relaxation_times_at_300_K": {"frequency_THz": {"pure": 5.5}, "free_path_nm": {"pure": 510}}, "mean_scattering_rates_of_phonons_at_300_K_per_ns": {"2 THz": {"by_the_defects": 0.18, "by_their_bonds_alone": 0.12, "in_the_pure_crystal": 2.6}, "3 THz": {"by_the_defects": 1.1, "by_their_bonds_alone": 0.69, "in_the_pure_crystal": 8.7}, "4 THz": {"by_the_defects": 4.5, "by_their_bonds_alone": 2.6, "in_the_pure_crystal": 7.2}, "6 THz": {"by_the_defects": 40, "by_their_bonds_alone": 16, "in_the_pure_crystal": 25}, "8 THz": {"by_the_defects": 120, "by_their_bonds_alone": 78, "in_the_pure_crystal": 32}, "12 THz": {"by_the_defects": 230, "by_their_bonds_alone": 190, "in_the_pure_crystal": 100}}}, "lowest_resonance": "none up to 13 THz, below which over 90% of the pure crystal's heat is carried", "the_guest's_neighbours": [{"to": "4 C", "distance_Å": 1.99, "stretching_constant_eV_per_Å2": 11.8}, {"to": "6 Si", "distance_Å": 2.32, "stretching_constant_eV_per_Å2": 7.5}], "principal_stiffnesses_against_moving_that_atom_alone_eV_per_Å2": {"Na": [25.8, 25.8, 25.8]}}}, "agreement": "At 300 K, 1e20 of these defects per cm³ lower the mean conductivity by 47% in r²SCAN, 49% in HSE06 and 49% in PBEsol. So the methods agree closely on the added resistivity, whose largest value is 1.12 times the smallest. None of them has a resonance in the range that was searched.", "structure": {"host": {"cell_in_Å": {"r²SCAN": {"a": 4.354}, "HSE06": {"a": 4.344}, "PBEsol": {"a": 4.358}}, "sites_in_r²SCAN": [["Si", "4a", 0.0, 0.0, 0.0], ["C", "4c", 0.25, 0.25, 0.25]], "starting_structure": "a measured one from the Crystallography Open Database"}, "the_guest's_place_in_r²SCAN_as_fractions_of_the_cell": [0.5, 0.0, 0.0], "nearby_atoms_in_r²SCAN_in_Å_from_the_guest_with_x_along_a_and_y_in_the_plane_of_a_and_b": [["Na", 0.0, 0.0, 0.0], ["C", -1.15, 1.15, 1.15], ["C", 1.15, -1.15, 1.15], ["C", -1.15, -1.15, -1.15], ["C", 1.15, 1.15, -1.15], ["Si", -2.32, 0.0, 0.0], ["Si", 0.0, 2.32, 0.0], ["Si", 0.0, 0.0, 2.32], ["Si", 0.0, -2.32, 0.0], ["Si", 2.32, 0.0, 0.0], ["Si", 0.0, 0.0, -2.32]]}, "notes": {"on all the methods": ["These values are for this defect alone, spread at random, with no clusters or precipitates. The higher concentrations may be far more than the crystal can dissolve.", "A charged defect comes with free carriers or with other defects that balance its charge, and their own scattering is left out, as is any heat that carriers conduct. For a shallow dopant, the free carriers can scatter more than the dopant does.", "The charge's pull on the ions is included only within the supercell. In 16 tests in r²SCAN, carrying it on to 11 Å by Coulomb's law typically raised the added resistivity by about 10% (from −4 to +21%), so it's probably a little low here, unless other charges screen that pull. The rates at the lowest frequencies typically rose by half, and at most nearly threefold, while some others fell. In 56 more tests it moved the lowest resonance by over 10% in about a tenth, and at most by a factor of two.", "Spin–orbit coupling is left out.", "In r²SCAN, the added resistivity at 1e20 per cm³ changes by 4.3% without the finest mesh of wavevectors, by relaxation times.", "The pure crystal's own force constants and scattering rates were calculated once beforehand, in 93 core-hours, which the runs below leave out.", "VASP prints its BRMIX warning once in a charged cell's first, rough run, since that starts from neutral atoms' density. That one is harmless."]}, "run_times": ["r²SCAN relaxation in VASP, 2 runs (65 to 217 atoms): 310 to 1,268 s each on 32 vCPUs (AMD EPYC, Intel Xeon).", "r²SCAN relaxation in VASP (65 atoms): 176 s on 16 vCPUs (AMD EPYC).", "r²SCAN force constants in VASP (65 atoms): 491 s on 16 vCPUs (AMD EPYC).", "the change in the force constants, and the supercell's stability, 4 runs: 2 s each on 4 vCPUs (AMD EPYC, Intel Xeon).", "r²SCAN force constants in VASP, 3 runs (217 atoms): 688 to 1,106 s each on 32 vCPUs (AMD EPYC, Intel Xeon).", "the T-matrix, and the Boltzmann equation in phono3py, 3 runs: 415 to 505 s each on 16 vCPUs (AMD EPYC).", "the scattering's phase shifts, for any resonances, 3 runs: 83 to 119 s each on 16 vCPUs (AMD EPYC).", "HSE06 relaxation in VASP (65 atoms): 175 s on 16 vCPUs (Intel Xeon).", "HSE06 force constants in VASP (65 atoms): 813 s on 16 vCPUs (Intel Xeon).", "PBEsol relaxation in VASP (65 atoms): 45 s on 16 vCPUs (AMD EPYC).", "PBEsol force constants in VASP (65 atoms): 235 s on 16 vCPUs (AMD EPYC)."]}